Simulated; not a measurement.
{"formula": "TbAl2", "space_group": "Fd-3m", "property": "relaxed structure and formation energy", "method": {"name": "r²SCAN", "program": "our DFT code", "known_error": "On compounds of trivalent lanthanides with 4f in the core in our tests, it missed measured volumes by 1.5% and five formation enthalpies by 0.1 eV per atom on average. Its competing phases and elements may have used one too. Put on one zero, their energies agreed within 0.13 meV per atom in nine of ten, but about one magnetic run in fifty ended in another state."}, "notes": ["A learned potential took the relaxation's first steps, and DFT finished it. No distortion of lower symmetry was looked for, except any that an order of spins or orbitals brings, so the crystal may be unstable against one.", "The hull is built from a list of measured and predicted phases of these elements, in the same method. Most of those were relaxed by a learned potential and then loosely by DFT, which in a few left the potential's cell as it was.", "The states at the Fermi level are averaged over about 0.1 eV.", "The formation energy is relative to hcp Tb (taken without spin, though weak 5d moments would lower it by about 20 meV per atom) and fcc Al.", "Tb is calculated as trivalent, with its 4f electrons held in the core, so their moment and levels are left out. Its PAW file is pslibrary's, regenerated with an added f projector that was set by agreement with VASP.", "Holding 4f in the core leaves false steps in formation energy from one lanthanide to the next. The energy above the hull mostly cancels these steps. A frozen 4f shell overstates the lanthanides' contraction. In our r²SCAN tests against measured cells, insulators' volumes were typically 2% too large with Pr or Nd and 1 to 2% too small with Dy to Tm, against 0.5% too large with Y, La or Lu."], "structure": {"origin_choice": 2, "cell": {"a": 7.854}, "sites": [["Tb", "8a", 0.125, 0.125, 0.125], ["Al", "16d", 0.5, 0.5, 0.5]], "relaxed_in": "r²SCAN", "before_relaxation": {"source": "a calculated one from the Materials Project", "space_group": "Fd-3m", "origin_choice": 2, "cell": {"a": 7.851}, "sites": [["Tb", "8a", 0.125, 0.125, 0.125], ["Al", "16d", 0.5, 0.5, 0.5]]}}, "values": {"formation_energy_eV_per_atom": -0.594, "energy_above_hull_meV_per_atom": 0, "band_gap_eV": 0.0, "states_at_fermi_level_per_eV_per_atom": 0.73, "unenhanced_sommerfeld_coefficient_mJ_per_K2_per_mol_of_atoms": 1.72, "density_g_per_cm3": 5.84, "volume_Å3_per_atom": 20.19, "magnetic_order_without_4f_moments": "none", "dimensions_of_bonding": 3, "is_polar": false, "nearest_neighbours_Å": {"Al–Al": 2.78, "Tb–Al": 3.26}, "neighbours": {"Tb": "12 Al at 3.26 Å and 4 Tb at 3.40 Å", "Al": "6 Al at 2.78 Å and 6 Tb at 3.26 Å [icosahedron]"}, "lowest_mixture_of_other_formulas": [{"formula": "Tb3Al5", "space_group": "Pnma", "share_of_atoms": 0.667, "formation_energy_eV_per_atom": -0.511, "structure_is_by_analogy": true}, {"formula": "TbAl3", "space_group": "P6_3/mmc", "share_of_atoms": 0.333, "formation_energy_eV_per_atom": -0.485, "structure_is_from": "the Materials Project"}], "energy_above_that_mixture_meV_per_atom": -91}, "measured": ["The measured magnetic order is ferromagnetic (quoted by Poudel et al., arXiv:2106.12464, 2021). The calculation holds the 4f electrons of Tb in the core, and so leaves out their moments.", "A real order can be non-collinear, or repeat over a longer distance than any of the few arrangements that are calculated.", "Measured: density 5.807 g/cm³ (X-ray density)."], "notes_on_the_results": {"notes": ["An estimate puts this formula's other structure higher. It rests on a stored DFT result in VASP's r²SCAN+rVV10, shifted by a fit to the scale of our DFT code's r²SCAN. Only the shift depends on a structure that a learned potential relaxed. The nearest is in space group P6/mmm, and is estimated to lie about 40 meV per atom higher.", "The relaxed crystal is itself among the listed phases, one from the Materials Project, and the Materials Project or the COD lists a sample in its space group.", "No lower state came from starting with parallel or opposed spins."]}, "run_times": {"relaxation_and_ground_state": ["The learned potential PET-OMat, first guess at the structure, which DFT may not use (6 atoms): 11 s on 4 vCPUs (AMD EPYC).", "Our DFT code, r²SCAN single point, 9 runs (6 atoms): from 5 s (7×7×7 k-mesh, light settings) to 15 s (9×9×9 k-mesh) on 4 vCPUs, summing to 76 s.", "Our DFT code, r²SCAN single point, 3 runs (12 atoms, spin-polarised, light settings): from 5 s (256 k-points) to 9 s (216 k-points) on 16 vCPUs (AMD EPYC), summing to 21 s.", "Our DFT code, r²SCAN relaxation (6 atoms, 7×7×7 k-mesh, 5 steps): 9 s on 4 vCPUs (AMD EPYC).", "Our DFT code, r²SCAN single point with band energies (6 atoms, 7×7×7 k-mesh, bands at 72 k-points): 8 s on 4 vCPUs (AMD EPYC).", "Together these used 13 vCPU-minutes."]}}